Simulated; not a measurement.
{"formula": "Cs6Au2O", "space_group": "P2_1/c", "property": "Mössbauer parameters", "of": {"nucleus": "197Au"}, "method": {"name": "r²SCAN", "program": "dft", "known_error": "In our tests on ten salts, and no alloy, its splittings missed the measured ones by 0.4 mm/s on average, and by as much where they were small."}, "notes": ["The parameters are for atoms at rest. They are calculated with harder PAW data than usual. Velocities are for the γ ray of 77.3 keV.", "The hyperfine field rests on the calculated magnetic order, leaves out its orbital and dipolar parts, which can be as large, and isn't given as a value. It has hardly been tested at this nucleus, and may be several times off.", "Spin–orbit coupling is left out, which can move the gradients at and beside Au. In our tests it moved some heavy elements' by next to nothing, and Bi's in Bi₂Se₃ by over half.", "The line was fitted to shifts from −1.47 to +2.45 mm/s, so one outside that range may be further off."], "caution": "Some of these results are doubtful; see the notes after them.", "values": {"sites": {"Au": {"isomer_shift_mm_per_s": null, "quadrupole_splitting_mm_per_s": null, "contact_hyperfine_field_T": null}}}, "structure": {"cell": {"a": 8.317, "b": 9.371, "c": 13.923, "beta": 124.64}, "sites": [["Cs", "4e", 0.1212, 0.0359, 0.2342], ["Cs", "4e", 0.2017, 0.7212, 0.0586], ["Cs", "4e", 0.3384, 0.148, 0.0507], ["Au", "4e", 0.2882, 0.1022, 0.7495], ["O", "2a", 0, 0, 0]], "relaxed_in": "r²SCAN", "starting_structure": "a calculated one from the Alexandria database"}, "ground_state": {"method": "r²SCAN", "program": "dft", "energy_above_hull_meV_per_atom": 29, "magnetic_order": "ferromagnetic", "kind_of_order_is_decided_in_this_method": false}, "notes_on_the_results": {"notes": ["At Au the isomer shift comes out as +7.63 mm/s.", "At Au the quadrupole splitting comes out as 0.47 mm/s in size. That isn't given as a value, since a coarser mesh of k-points changes it by 0.20 mm/s.", "At Au the calculation gives a contact hyperfine field of zero.", "The isomer shift is against a source in Pt, from the density at the nucleus by a straight line that is fitted to the measured shifts of 12 sites. It misses those by nearly a fifth of their range, so the shift isn't given as a value.", "The remaining notes are on the crystal's structure and ground state.", "The magnetic order is undecided, since a rougher run with opposed spins, which are slight within the atomic spheres, ended near or below parallel spins and wasn't followed up. DFT often gives a metal weak moments that the real one lacks, so this one's may not be real."]}, "run_times": {"this_property": ["r²SCAN single point with electric field gradients (18 atoms, 240 k-points, spin-polarised, 800 eV cutoff): 25 min on 16 vCPUs (Intel Xeon).", "r²SCAN single point with electric field gradients (18 atoms, 120 k-points, spin-polarised, 800 eV cutoff): 40 min on 32 vCPUs (Intel Xeon).", "Together these used 28 vCPU-hours."]}}